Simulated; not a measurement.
{"formula": "AgTaO3", "space_group": "R3c", "property": "a calculation that gave no result", "of": "the paramagnet's gap, local moments and mass enhancement, from its d electrons' repulsion", "method": {"name": "DFT+DMFT, starting from the crystal as relaxed in r²SCAN", "program": "Quantum ESPRESSO 7.5", "settings": {"double_counting": "following", "bands": "pbesol", "kelvin": 600, "anion_u": true}, "in_general": "Dynamical mean-field theory solves open d shells' density–density repulsion by quantum Monte Carlo, without magnetic order, spin–orbit coupling or correlations between atoms. It starts from DFT, with a fixed U lowering anions' p levels. U is from linear response (±0.5 eV), and J 70% of the atom's. Gaps are mostly within 1 eV of measurement (Fe₂O₃'s is nearly doubled), γ within about threefold. Some Mott insulators stay metallic. This calculation starts from PBEsol's bands. In our tests its gaps on r²SCAN's and PBEsol's bands differed by up to about 0.8 eV, either way. On r²SCAN's its γ was lower in 9 of 10 metals, typically by 15%, and so further below measurement in 8. On r²SCAN's bands over a third of the high-spin oxides of Mn, Fe and Co didn't settle, and so got no values. On PBEsol's, the fluoride MnF₂'s gap is 2 to 4 eV too narrow. Quantum ESPRESSO gives the bands and U. TRIQS gives the orbitals and lattice sums, and w2dynamics the Monte Carlo, which TRIQS repeats. Our own scripts run the loop, fit the self-energy, and derive gaps, masses and γ."}, "notes": ["Its times may leave out other runs that it had begun."], "structure": {"cell": {"a": 5.522, "c": 13.766}, "sites": [["Ag", "6a", 0, 0, 0], ["Ta", "6a", 0, 0, 0.2511], ["O", "18b", -0.0006, 0.4417, 0.4982]], "relaxed_in": "r²SCAN", "starting_structure": "a measured one from the Crystallography Open Database"}, "notes_on_the_results": {"notes": ["In PBEsol without spin, the d shell of Ag has under 0.25 states in the nearest 1.5 eV of the filled bands or of the empty ones. That is this method's cut-off, so it finds no open shell to correlate."]}, "run_times": {"this_calculation": ["Quantum ESPRESSO, PBEsol ground state with its orbital projections (10 atoms): 15 s on 16 vCPUs (AMD EPYC)."]}}